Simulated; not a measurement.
{"series": "Al(hfac)(CH3)* (hfac is hexafluoroacetylacetonate, C5HO2F6), on the clean faces of conductors", "what_changes": "the face", "about": "These values are gathered from the members' own records, and the series may have further members that aren't given here. A pair of members is compared in the methods that have both. The methods disagree on it if two put it in opposite orders, each by more than any stated margin, and it's otherwise too close to tell if one is within that margin. Signs are counted likewise. A percentage is null where the mean size is within the margin. Agreement between methods doesn't show that they're right.", "quantities": [{"quantity": "the energy of Al(solid) + 6 CH4(g) + 2 H2O(g) + 6 HF(g) → Al(hfac)(CH3)* + 15 H2(g), in eV", "methods_and_checks": ["Plane-wave PAW DFT. rev-vdW-DF2 made the structures and vibrations, from starts that learned potentials proposed, and r²SCAN+rVV10, optB88-vdW and RPBE are single points on those structures. optB88-vdW is close kin to rev-vdW-DF2, so their agreement shows little, and RPBE has no dispersion, so it binds large fragments too weakly. A star marks what is adsorbed. Each fragment is alone in its cell on a clean face, where a film that grows is crowded and rough. Energies are electronic, with no zero-point energy unless they say so. Against 9 binding energies of H, O and small molecules on Ru, Rh and Ir, derived from measurements, the mean absolute error was 0.33 eV (29% of the mean size) in rev-vdW-DF2, 0.49 (43%) in r²SCAN+rVV10, 0.33 (29%) in optB88-vdW and 0.29 (25%) in RPBE. In rev-vdW-DF2, all of them were too strong. RPBE's error is mostly that of NH₃ and two alkanes, which it binds too weakly or not at all. In rev-vdW-DF2, 7 differences between them of over 0.2 eV (0.61 on average) were 25% off, and 100% had the right sign. So rev-vdW-DF2 missed our pass mark (0.2 eV and 25%, with differences under 50% off and 85% right in sign). Trends between faces are barely tested. No measured case had a halogen, a precursor or a large ligand, or was on Mo or a compound. In all 26 whole reactions that were checked against tabulated enthalpies (of metal halides, carbonyls and RuO₄), all four methods put the way from the gaseous precursor to the film too far uphill, by a mean 1.6 to 1.9 eV a molecule (47% to 57% of the mean size). Their spread doesn't show this error, and how it's shared among the steps is unknown."], "members": [{"member": "Cu(111)", "rev-vdW-DF2": 7.59, "r²SCAN+rVV10": 8.05, "optB88-vdW": 6.96, "RPBE": 10.63}, {"member": "Rh(100)", "rev-vdW-DF2": 5.5, "r²SCAN+rVV10": 5.59, "optB88-vdW": 5.02, "RPBE": 9.56}, {"member": "Rh(111)", "rev-vdW-DF2": 5.83, "r²SCAN+rVV10": 5.93, "optB88-vdW": 5.34, "RPBE": 9.97}, {"member": "Rh(211)", "rev-vdW-DF2": 5.29, "r²SCAN+rVV10": 5.3, "optB88-vdW": 4.91, "RPBE": 9.3}, {"member": "Ru(0001)", "rev-vdW-DF2": 5.57, "r²SCAN+rVV10": 5.74, "optB88-vdW": 5.12, "RPBE": 9.78}, {"member": "η₂-CuAl(001)", "rev-vdW-DF2": 5.8, "r²SCAN+rVV10": 6.33, "optB88-vdW": 5.1, "RPBE": 9.32}, {"member": "θ-CuAl₂(001)", "rev-vdW-DF2": 6.22, "r²SCAN+rVV10": 6.88, "optB88-vdW": 5.49, "RPBE": 9.68}, {"member": "θ-CuAl₂(101)", "rev-vdW-DF2": 6.79, "r²SCAN+rVV10": 7.33, "optB88-vdW": 6.13, "RPBE": 10.22}], "agreement": {"margin": 0.05, "all methods but RPBE": {"on_each_member's_sign": {"agree": 8, "disagree": 0}, "on_each_pair's_order": {"agree": 26, "disagree": 1, "too_close_to_tell": 1}}, "all methods": {"on_each_member's_sign": {"agree": 8, "disagree": 0}, "on_each_pair's_order": {"agree": 22, "disagree": 5, "too_close_to_tell": 1}}, "r²SCAN+rVV10 against rev-vdW-DF2": {"on_each_member's_sign": {"agree": 8, "disagree": 0}, "on_each_pair's_order": {"agree": 27, "disagree": 0, "too_close_to_tell": 1}, "mean_difference": 0.32, "mean_absolute_difference_as_percent_of_the_mean_size": 5.3, "mean_absolute_difference_in_changes_between_members_as_percent_of_their_mean_size": 34.2}, "optB88-vdW against rev-vdW-DF2": {"on_each_member's_sign": {"agree": 8, "disagree": 0}, "on_each_pair's_order": {"agree": 26, "disagree": 0, "too_close_to_tell": 2}, "mean_difference": -0.565, "mean_absolute_difference_as_percent_of_the_mean_size": 9.3, "mean_absolute_difference_in_changes_between_members_as_percent_of_their_mean_size": 17.9}, "RPBE against rev-vdW-DF2": {"on_each_member's_sign": {"agree": 8, "disagree": 0}, "on_each_pair's_order": {"agree": 22, "disagree": 4, "too_close_to_tell": 2}, "mean_difference": 3.73, "mean_absolute_difference_as_percent_of_the_mean_size": 61.5, "mean_absolute_difference_in_changes_between_members_as_percent_of_their_mean_size": 57.2}}}]}